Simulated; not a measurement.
{"formula": "RbScPuBr6", "space_group": "P-31c", "property": "relaxed structure and formation energy", "method": {"name": "r²SCAN+U (U = 1 eV on Pu)", "program": "dft", "known_error": "On 18 oxides and halides of Np and Pu in our tests, each left out of the fit of its elements' energies, it missed measured formation enthalpies by 0.04 eV per atom on average, but, partly against estimated enthalpies, it put some halides 0.05 to 0.27 too low."}, "notes": ["A learned potential took the relaxation's first steps, and DFT finished it. No distortion of lower symmetry was looked for, except any that an order of spins or orbitals brings, so the crystal may be unstable against one.", "The values with spin–orbit coupling rest on a further run, with no atom moved and the spins started along c. All the others leave it out.", "The hull is built from a list of measured and predicted phases of these elements, in the same method. Most of those were relaxed by a learned potential and then loosely by DFT, which in a few left the potential's cell as it was.", "The energies of the metals with a U, and of O₂, F₂ and Cl₂, each have a shift that is fitted to measured formation enthalpies.", "The density takes Pu's mass number as 244.", "Our list of phases has no other structure of this formula, so none was compared.", "The moments on plutonium are the spins alone, without the orbital moment, which opposes the spin and is usually as large or larger. The real moments on plutonium, and their order, may be quite different, or they may vanish. With five 5f electrons plutonium's real moment is about 1 μB at most, and with six it is zero, so a larger spin here doesn't mean a larger real moment.", "Plutonium has no stable isotope, so this crystal is radioactive.", "The formation energy isn't corrected for spin–orbit coupling.", "In our tests on NpO₂ and PuO₂, the gap in r²SCAN+U was 0.9 to 1.4 eV too narrow (against the measured gaps in McCleskey et al., J. Appl. Phys. 113, 013515, 2013).", "r²SCAN+U can choose the wrong magnetic order, or give one to a crystal that really has none."], "caution": "Some of these results are doubtful; see the notes after them.", "values": {"formation_energy_eV_per_atom": -1.966, "energy_above_hull_meV_per_atom": 5, "band_gap_eV": 0.4, "gap_is_direct": false, "least_direct_gap_eV": 0.42, "density_g_per_cm3": 4.05, "volume_Å3_per_atom": 38.94, "magnetic_order": "ferromagnetic", "kind_of_order_is_decided_in_this_method": false, "net_moment_μB_per_formula_unit": 6.0, "band_gap_with_spin_orbit_eV": 0.34, "dimensions_of_bonding": 3, "is_polar": false, "nearest_neighbours_Å": {"Sc–Br": 2.7, "Pu–Br": 2.97, "Rb–Br": 3.44}, "neighbours": {"Rb": "6 Br at 3.44 Å [RbBr₆ octahedron, angles 84 to 96°]", "Sc": "6 Br at 2.70 Å [ScBr₆ octahedron]", "Pu": "6 Br at 2.97 Å [PuBr₆ octahedron, angles 79 to 95°]", "Br": "1 Sc at 2.70 Å, 1 Pu at 2.97 Å and 1 Rb at 3.44 Å"}, "lowest_mixture_of_other_formulas": [{"formula": "Rb3Sc2Br9", "space_group": "P6_3/mmc", "share_of_atoms": 0.518, "formation_energy_eV_per_atom": -2.022, "structure_is_from": "the Materials Project"}, {"formula": "Pu3Br7", "space_group": "P6_3mc", "share_of_atoms": 0.37, "formation_energy_eV_per_atom": -1.959, "structure_is_from": "Alexandria"}, {"formula": "Sc2Br3", "space_group": "C2/m", "share_of_atoms": 0.062, "formation_energy_eV_per_atom": -1.63, "structure_is_from": "Alexandria"}, {"formula": "ScBr3", "space_group": "R-3", "share_of_atoms": 0.049, "formation_energy_eV_per_atom": -1.967, "structure_is_by_analogy": true}], "energy_above_that_mixture_meV_per_atom": 5}, "structure": {"cell": {"a": 7.317, "c": 15.117}, "sites": [["Rb", "2b", 0, 0, 0], ["Sc", "2c", "1/3", "2/3", 0.25], ["Pu", "2d", "2/3", "1/3", 0.25], ["Br", "12i", 0.0286, 0.3774, 0.1443]], "relaxed_in": "r²SCAN+U (U = 1 eV on Pu)", "before_relaxation": {"source": "a calculated one from the Alexandria database", "space_group": "P-31c", "cell": {"a": 7.31, "c": 15.408}, "sites": [["Rb", "2b", 0, 0, 0], ["Sc", "2c", "1/3", "2/3", 0.25], ["Pu", "2d", "2/3", "1/3", 0.25], ["Br", "12i", 0.026, 0.3779, 0.1457]]}}, "notes_on_the_results": {"notes": ["Through its 6 Br, Sc shares edges with 3 Pu. Through its 6 Br, Pu shares edges with 3 Sc. That count leaves out Rb.", "The formation energy is relative to bcc Rb, hcp Sc (ferromagnetic in r²SCAN, unlike the real metal; the moments lower that metal by about 40 meV per Sc atom), Pu's fitted energy and solid Br₂.", "The magnetic order is undecided, since the lowest states are too close to rank with confidence.", "An order of the f orbitals strains the crystal by up to 0.8% and shifts atoms by up to 0.08 Å, which is averaged out in the structure that is given. Before that averaging, Pu has 6 Br at 2.95 to 3.00 Å.", "Occupations of the f shells' natural orbitals, out of 1 for each spin, with U = 1 eV on Pu: Pu, majority 1.00, 0.99 × 4, 0.67, 0.03 and minority 0.02 × 3, 0.01 × 3, 0.00. These 5f orbitals are found without spin–orbit coupling, which would mix them, so the real states are combinations of them.", "The electrons with a U may settle in several states, and this is the lowest that a search found in this cell. The orbitals with a U have less symmetry than the starting structure, and the atoms were free to follow.", "The band gap is indirect, from Γ to a point near k = (0.64, −0.31, 0.32). Both edges of the gap belong to the majority spin. The least direct gap within one spin lies at a point near k = (0.62, −0.3, 0.43). Here k is in the reciprocal axes of the conventional cell.", "Spin–orbit coupling changes the gap by at most a third, and on average narrows the direct gaps by under a third of the least one, so the bands are taken not to be inverted by it."]}, "run_times": {"relaxation_and_ground_state": ["The learned potential PET-OMat, first guess at the structure, which DFT may not use (18 atoms): 7 s on 4 vCPUs (AMD EPYC).", "r²SCAN+U single point, 9 runs (18 atoms, spin-polarised): from 1.9 min (12 k-points, light settings) to 17 min (18 k-points) on 4 vCPUs (Intel Xeon), summing to 63 min.", "r²SCAN+U single point, 17 runs (spin-polarised): from 98 s (18 atoms, 30 k-points, light settings) to 37 min (72 atoms, 8 k-points, light settings) on 16 vCPUs, summing to 3.2 h.", "r²SCAN+U search for the lowest filling of the orbitals, 3 runs (18 atoms, 4 k-points, spin-polarised, light settings): 5.7 to 10 min each on 4 vCPUs (Intel Xeon), summing to 24 min.", "r²SCAN+U relaxation, with its SCF unconverged, 2 runs (spin-polarised): 17 min (18 atoms, 32 k-points, 4 steps) and 72 min (36 atoms, 48 k-points) on 16 vCPUs (Intel Xeon).", "r²SCAN+U relaxation, with its SCF unconverged (72 atoms, 24 k-points, spin-polarised): 26 min on 32 vCPUs (Intel Xeon).", "r²SCAN+U relaxation, 5 runs (18 atoms, spin-polarised): from 3.5 min (60 k-points, 2 steps) to 40 min (32 k-points, 11 steps) on 16 vCPUs, summing to 66 min.", "r²SCAN+U relaxation, 2 runs (spin-polarised, 2 steps): 36 min (36 atoms, 48 k-points) and 80 min (72 atoms, 24 k-points) on 32 vCPUs.", "r²SCAN+U single point, with its SCF unconverged, 2 runs (72 atoms, 8 k-points, spin-polarised, light settings): 6.1 to 16 min each on 16 vCPUs.", "r²SCAN+U single point with band energies, 3 runs (18 atoms, spin-polarised): from 2.3 min (16 k-points, bands at 14 k-points) to 8.1 min (96 k-points, bands at 76 k-points) on 16 vCPUs (Intel Xeon), summing to 18 min.", "r²SCAN+U+SOC single point with band energies (18 atoms, 16 k-points, bands at 14 k-points): 7.8 min on 16 vCPUs (Intel Xeon).", "r²SCAN+U+SOC single point with band energies (18 atoms, 16 k-points, with a search for the band edges over many further k-points): 41 min on 32 vCPUs (Intel Xeon).", "Together these used 209 vCPU-hours."]}}